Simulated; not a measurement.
{"material": "Rh(111) on IrO₂(101) (rutile structure)", "family": "metal films on metallic oxides", "design": {"metal": "Rh(111)", "substrate": "IrO2(101)"}, "interface": "Rh(111) on IrO₂(101) (rutile structure)", "metal_structure": "fcc", "model": "A clean film on a clean face, at 0 K. It is strained to a common cell with at least six of its atoms to a layer, and never to a smaller one or a multiple of that, even where the two lattices match, so it usually meets the face at many different sites. The work of adhesion is the work to part them, or twice the metal's surface energy if that is less. The contact angle follows from it by the Young–Dupré equation.", "method": "r²SCAN+rVV10 with PAW at 450 eV, in the DFT code. The learned potential PET-MAD searched for the face's reconstruction and the film's placing, and DFT relaxed the lowest that it found, with the ceramic's lower half held and the film's outer layers rigid. There is no dipole correction. Each material's crystal and surface energy, and an insulator's band edges, were calculated once beforehand, and aren't among this design's timed runs.", "check_against_measurements": {"summary": "No measurement of wetting was found for these crystals, so the values are unchecked. On insulating oxides and halides, the same method's changes were 0.73 J/m² off, against 0.84 for predicting none.", "properties": {}}, "known_limit": "The work to part is the strained film's, while the metal's surface energy is the unstrained one. The contact angle, the cap on the work of adhesion and any interface energy therefore mix the two, and may be biased where the strain changes the film's area by over 5%, as it does in this cell. The size of that bias wasn't calculated. There is no Hubbard U, and no spin unless the metal is a magnet, so the oxide's metal ions at the cut face may be poorly described.", "work_of_adhesion_J_per_m2": 2.93, "work_to_part_J_per_m2": 2.93, "work_to_part_before_sides_relax_J_per_m2": 3.6, "work_to_part_by_PET_MAD_J_per_m2": 2.47, "contact_angle_degrees": 84, "metal_surface_energy_J_per_m2": 2.67, "ceramic_surface_energy_mean_of_both_faces_J_per_m2": 2.29, "first_layer_above_highest_ceramic_atom_angstrom": 1.66, "first_layer_to_nearest_ceramic_atom": {"Rh–O": {"least_angstrom": 1.94, "mean_angstrom": 2.27}, "Rh–Ir": {"least_angstrom": 2.57, "mean_angstrom": 2.86}}, "in_the_top_angstrom_of_a_cell_of_the_bare_face": "2 O and 2 Ir", "area_angstrom2": 98.0, "film_principal_strains": [0.0559, -0.0044], "angle_as_laid_between_film_shortest_in_plane_bond_and_face_shortest_repeat_degrees": 7.7, "k_mesh": [4, 2, 1], "crystals": ["IrO₂ is indexed in P42/mnm, with a = 4.473 Å, c = 3.159 Å, as DFT relaxed it. It started from the Crystallography Open Database's entry 2101854, which PET-MAD relaxed first."], "structure_relaxed_by_PET_MAD": {"cell_angstrom": [[-5.476, 4.473, 0.0], [-10.952, -8.946, 0.0], [0.0, 0.0, 28.468]], "elements": ["O", "O", "O", "O", "O", "O", "O", "O", "Ir", "Ir", "Ir", "Ir", "Ir", "Ir", "Ir", "Ir", "O", "O", "O", "O", "O", "O", "O", "O", "O", "O", "O", "O", "O", "O", "O", "O", "Ir", "Ir", "Ir", "Ir", "Ir", "Ir", "Ir", "Ir", "O", "O", "O", "O", "O", "O", "O", "O", "O", "O", "O", "O", "O", "O", "O", "O", "Ir", "Ir", "Ir", "Ir", "Ir", "Ir", "Ir", "Ir", "O", "O", "O", "O", "O", "O", "O", "O", "O", "O", "O", "O", "O", "O", "O", "O", "Ir", "Ir", "Ir", "Ir", "Ir", "Ir", "Ir", "Ir", "O", "O", "O", "O", "O", "O", "O", "O", "Rh", "Rh", "Rh", "Rh", "Rh", "Rh", "Rh", "Rh", "Rh", "Rh", "Rh", "Rh", "Rh", "Rh", "Rh", "Rh", "Rh", "Rh", "Rh", "Rh", "Rh", "Rh", "Rh", "Rh", "Rh", "Rh", "Rh", "Rh", "Rh", "Rh", "Rh", "Rh", "Rh", "Rh", "Rh", "Rh", "Rh", "Rh", "Rh", "Rh", "Rh", "Rh", "Rh", "Rh", "Rh", "Rh", "Rh", "Rh", "Rh", "Rh", "Rh", "Rh", "Rh", "Rh", "Rh", "Rh", "Rh", "Rh", "Rh", "Rh"], "positions_angstrom": [[-10.267, -1.358, 5.5], [-10.267, -5.831, 5.5], [-4.79, 3.115, 5.5], [-4.79, -1.358, 5.5], [-7.529, -0.879, 5.5], [-7.529, -5.352, 5.5], [-13.005, -5.352, 5.5], [-2.052, -0.879, 5.5], [-9.053, -4.578, 6.265], [-14.53, -4.578, 6.265], [-3.577, -0.105, 6.265], [-9.053, -0.105, 6.265], [-6.315, -2.132, 6.265], [-11.792, -2.132, 6.265], [-11.792, -6.605, 6.265], [-6.315, 2.341, 6.265], [-7.952, -3.113, 7.021], [-13.428, -3.113, 7.021], [-2.476, 1.36, 7.021], [-7.952, 1.36, 7.021], [-10.69, -3.597, 7.021], [-10.69, -8.07, 7.021], [-5.214, 0.876, 7.021], [-5.214, -3.597, 7.021], [-6.599, -1.388, 8.056], [-12.076, -1.388, 8.056], [-12.076, -5.862, 8.056], [-6.599, 3.085, 8.056], [-9.337, -0.848, 8.056], [-9.337, -5.322, 8.056], [-14.814, -5.322, 8.056], [-3.861, -0.848, 8.056], [-10.944, -4.452, 8.81], [-10.944, -8.925, 8.81], [-5.468, 0.021, 8.81], [-5.468, -4.452, 8.81], [-8.206, -2.258, 8.81], [-13.682, -2.258, 8.81], [-2.73, 2.215, 8.81], [-8.206, 2.215, 8.81], [-9.815, -3.092, 9.618], [-9.815, -7.565, 9.618], [-4.339, 1.381, 9.618], [-4.339, -3.092, 9.618], [-7.077, -3.618, 9.618], [-12.554, -3.618, 9.618], [-1.601, 0.856, 9.618], [-7.077, 0.856, 9.618], [-8.405, -1.394, 10.614], [-8.407, -5.871, 10.622], [-13.869, -5.881, 10.619], [-2.928, -1.397, 10.624], [-5.67, -0.844, 10.615], [-11.15, -0.827, 10.616], [-11.126, -5.32, 10.619], [-5.663, 3.64, 10.629], [-7.303, -4.463, 11.412], [-12.746, -4.489, 11.406], [-1.811, 0.006, 11.425], [-7.289, 0.001, 11.405], [-10.031, -2.221, 11.399], [-10.023, -6.72, 11.42], [-4.543, 2.235, 11.412], [-4.552, -2.234, 11.418], [-6.203, -3.042, 12.171], [-11.681, -3.027, 12.137], [-11.652, -7.538, 12.201], [-6.188, 1.417, 12.136], [-8.943, -3.644, 12.168], [-14.405, -3.695, 12.151], [-3.448, 0.821, 12.154], [-8.932, 0.82, 12.177], [-10.223, -1.373, 13.204], [-10.215, -5.876, 13.228], [-4.703, 3.023, 13.273], [-4.759, -1.422, 13.243], [-7.498, -0.836, 13.218], [-7.499, -5.248, 13.238], [-12.895, -5.328, 13.242], [-2.005, -0.819, 13.258], [-9.155, -4.462, 14.036], [-14.502, -4.502, 14.026], [-3.647, -0.033, 14.047], [-9.104, -0.016, 14.052], [-6.415, -2.248, 14.022], [-11.843, -2.163, 13.99], [-11.79, -6.69, 14.112], [-6.38, 2.242, 14.029], [-8.027, -3.031, 14.826], [-13.466, -2.981, 14.631], [-2.498, 1.356, 14.818], [-8.056, 1.471, 14.674], [-10.748, -3.571, 14.69], [-10.669, -8.211, 14.704], [-5.31, 0.783, 14.731], [-5.294, -3.684, 14.829], [-8.501, 1.161, 16.561], [-11.474, 4.691, 16.529], [-9.016, 3.776, 16.511], [-11.031, -0.755, 16.232], [-13.784, 2.947, 16.262], [-11.095, 2.056, 16.477], [-13.165, -2.462, 16.502], [-16.07, 1.118, 16.613], [-13.553, 0.16, 16.464], [-15.403, -4.256, 16.487], [-18.259, -0.709, 16.384], [-15.694, -1.47, 16.366], [-17.404, -6.041, 16.498], [-20.33, -2.373, 16.538], [-17.929, -3.382, 16.577], [-9.66, 2.314, 18.674], [-7.09, 1.434, 18.679], [-10.021, 5.017, 18.677], [-11.894, 0.555, 18.614], [-9.321, -0.364, 18.556], [-12.235, 3.215, 18.572], [-14.074, -1.218, 18.612], [-11.508, -2.066, 18.61], [-14.435, 1.474, 18.644], [-16.272, -2.993, 18.649], [-13.742, -3.912, 18.624], [-16.656, -0.35, 18.639], [-18.424, -4.811, 18.677], [-15.864, -5.701, 18.646], [-18.802, -2.094, 18.675], [-10.678, 3.562, 20.78], [-8.122, 2.667, 20.78], [-5.566, 1.773, 20.78], [-12.868, 1.773, 20.78], [-10.312, 0.878, 20.78], [-7.757, -0.017, 20.78], [-15.058, -0.017, 20.78], [-12.503, -0.911, 20.78], [-9.947, -1.806, 20.78], [-17.249, -1.806, 20.78], [-14.693, -2.7, 20.78], [-12.138, -3.595, 20.78], [-19.44, -3.595, 20.78], [-16.884, -4.49, 20.78], [-14.328, -5.384, 20.78], [-8.73, 1.176, 22.968], [-11.651, 4.755, 22.968], [-9.096, 3.86, 22.968], [-10.921, -0.613, 22.968], [-13.842, 2.965, 22.968], [-11.286, 2.071, 22.968], [-13.111, -2.402, 22.968], [-16.032, 1.176, 22.968], [-13.476, 0.282, 22.968], [-15.302, -4.192, 22.968], [-18.223, -0.613, 22.968], [-15.667, -1.508, 22.968], [-17.492, -5.981, 22.968], [-20.413, -2.402, 22.968], [-17.858, -3.297, 22.968]]}, "structure_relaxed_by_DFT": {"cell_angstrom": [[-5.476, 4.473, 0.0], [-10.952, -8.946, 0.0], [0.0, 0.0, 28.468]], "elements": ["O", "O", "O", "O", "O", "O", "O", "O", "Ir", "Ir", "Ir", "Ir", "Ir", "Ir", "Ir", "Ir", "O", "O", "O", "O", "O", "O", "O", "O", "O", "O", "O", "O", "O", "O", "O", "O", "Ir", "Ir", "Ir", "Ir", "Ir", "Ir", "Ir", "Ir", "O", "O", "O", "O", "O", "O", "O", "O", "O", "O", "O", "O", "O", "O", "O", "O", "Ir", "Ir", "Ir", "Ir", "Ir", "Ir", "Ir", "Ir", "O", "O", "O", "O", "O", "O", "O", "O", "O", "O", "O", "O", "O", "O", "O", "O", "Ir", "Ir", "Ir", "Ir", "Ir", "Ir", "Ir", "Ir", "O", "O", "O", "O", "O", "O", "O", "O", "Rh", "Rh", "Rh", "Rh", "Rh", "Rh", "Rh", "Rh", "Rh", "Rh", "Rh", "Rh", "Rh", "Rh", "Rh", "Rh", "Rh", "Rh", "Rh", "Rh", "Rh", "Rh", "Rh", "Rh", "Rh", "Rh", "Rh", "Rh", "Rh", "Rh", "Rh", "Rh", "Rh", "Rh", "Rh", "Rh", "Rh", "Rh", "Rh", "Rh", "Rh", "Rh", "Rh", "Rh", "Rh", "Rh", "Rh", "Rh", "Rh", "Rh", "Rh", "Rh", "Rh", "Rh", "Rh", "Rh", "Rh", "Rh", "Rh", "Rh"], "positions_angstrom": [[-10.267, -1.358, 5.5], [-10.267, -5.831, 5.5], [-4.79, 3.115, 5.5], [-4.79, -1.358, 5.5], [-7.529, -0.879, 5.5], [-7.529, -5.352, 5.5], [-13.005, -5.352, 5.5], [-2.052, -0.879, 5.5], [-9.053, -4.578, 6.265], [-14.53, -4.578, 6.265], [-3.577, -0.105, 6.265], [-9.053, -0.105, 6.265], [-6.315, -2.132, 6.265], [-11.792, -2.132, 6.265], [-11.792, -6.605, 6.265], [-6.315, 2.341, 6.265], [-7.952, -3.113, 7.021], [-13.428, -3.113, 7.021], [-2.476, 1.36, 7.021], [-7.952, 1.36, 7.021], [-10.69, -3.597, 7.021], [-10.69, -8.07, 7.021], [-5.214, 0.876, 7.021], [-5.214, -3.597, 7.021], [-6.599, -1.388, 8.056], [-12.076, -1.388, 8.056], [-12.076, -5.862, 8.056], [-6.599, 3.085, 8.056], [-9.337, -0.848, 8.056], [-9.337, -5.322, 8.056], [-14.814, -5.322, 8.056], [-3.861, -0.848, 8.056], [-10.944, -4.452, 8.81], [-10.944, -8.925, 8.81], [-5.468, 0.021, 8.81], [-5.468, -4.452, 8.81], [-8.206, -2.258, 8.81], [-13.682, -2.258, 8.81], [-2.73, 2.215, 8.81], [-8.206, 2.215, 8.81], [-9.815, -3.092, 9.618], [-9.815, -7.565, 9.618], [-4.339, 1.381, 9.618], [-4.339, -3.092, 9.618], [-7.077, -3.618, 9.618], [-12.554, -3.618, 9.618], [-1.601, 0.856, 9.618], [-7.077, 0.856, 9.618], [-8.403, -1.398, 10.611], [-8.407, -5.877, 10.611], [-13.868, -5.885, 10.615], [-2.926, -1.397, 10.62], [-5.667, -0.836, 10.611], [-11.146, -0.825, 10.609], [-11.126, -5.317, 10.615], [-5.666, 3.641, 10.623], [-7.304, -4.469, 11.402], [-12.745, -4.492, 11.395], [-1.81, 0.013, 11.421], [-7.286, 0.005, 11.396], [-10.029, -2.223, 11.388], [-10.022, -6.721, 11.411], [-4.546, 2.233, 11.406], [-4.552, -2.237, 11.408], [-6.203, -3.052, 12.154], [-11.676, -3.037, 12.126], [-11.649, -7.54, 12.196], [-6.189, 1.418, 12.126], [-8.948, -3.652, 12.151], [-14.396, -3.691, 12.125], [-3.446, 0.831, 12.152], [-8.933, 0.822, 12.158], [-10.227, -1.384, 13.179], [-10.214, -5.894, 13.216], [-4.723, 3.037, 13.239], [-4.758, -1.436, 13.22], [-7.496, -0.827, 13.195], [-7.5, -5.253, 13.212], [-12.919, -5.328, 13.21], [-2.003, -0.792, 13.251], [-9.155, -4.465, 14.003], [-14.528, -4.493, 13.986], [-3.667, -0.037, 14.028], [-9.11, -0.027, 14.017], [-6.416, -2.243, 13.993], [-11.847, -2.171, 13.954], [-11.811, -6.684, 14.09], [-6.393, 2.258, 14.022], [-8.043, -3.014, 14.79], [-13.449, -3.007, 14.628], [-2.559, 1.408, 14.804], [-8.054, 1.452, 14.656], [-10.747, -3.577, 14.662], [-10.642, -8.165, 14.704], [-5.362, 0.744, 14.672], [-5.299, -3.686, 14.813], [-8.52, 1.2, 16.54], [-11.485, 4.704, 16.49], [-9.017, 3.788, 16.51], [-11.049, -0.738, 16.294], [-13.846, 2.933, 16.284], [-11.102, 2.046, 16.47], [-13.193, -2.472, 16.497], [-16.089, 1.105, 16.583], [-13.543, 0.191, 16.451], [-15.414, -4.243, 16.487], [-18.239, -0.68, 16.431], [-15.693, -1.504, 16.425], [-17.421, -6.044, 16.507], [-20.332, -2.368, 16.51], [-17.937, -3.354, 16.555], [-9.668, 2.339, 18.654], [-7.102, 1.435, 18.669], [-10.035, 5.035, 18.659], [-11.906, 0.567, 18.616], [-9.331, -0.345, 18.531], [-12.248, 3.225, 18.553], [-14.098, -1.208, 18.603], [-11.543, -2.072, 18.592], [-14.464, 1.477, 18.634], [-16.303, -2.992, 18.642], [-13.766, -3.903, 18.62], [-16.671, -0.336, 18.635], [-18.438, -4.813, 18.664], [-15.891, -5.695, 18.626], [-18.829, -2.105, 18.671], [-10.697, 3.572, 20.754], [-8.141, 2.678, 20.754], [-5.586, 1.783, 20.754], [-12.888, 1.783, 20.754], [-10.332, 0.888, 20.754], [-7.776, -0.006, 20.754], [-15.078, -0.006, 20.754], [-12.522, -0.901, 20.754], [-9.967, -1.795, 20.754], [-17.268, -1.795, 20.754], [-14.713, -2.69, 20.754], [-12.157, -3.585, 20.754], [-19.459, -3.585, 20.754], [-16.903, -4.479, 20.754], [-14.348, -5.374, 20.754], [-8.75, 1.187, 22.941], [-11.671, 4.765, 22.941], [-9.115, 3.871, 22.941], [-10.94, -0.603, 22.941], [-13.861, 2.976, 22.941], [-11.306, 2.081, 22.941], [-13.131, -2.392, 22.941], [-16.052, 1.187, 22.941], [-13.496, 0.292, 22.941], [-15.321, -4.181, 22.941], [-18.242, -0.603, 22.941], [-15.686, -1.497, 22.941], [-17.512, -5.97, 22.941], [-20.433, -2.392, 22.941], [-17.877, -3.286, 22.941]]}, "run_times": ["search of a film's placings with PET-MAD (156 atoms): 87 s on 16 vCPUs (Intel Xeon).", "r²SCAN+rVV10 relaxation of a slab, 5 runs (60 to 156 atoms): 51 to 681 s each on 16 vCPUs (AMD EPYC)."]}